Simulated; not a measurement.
{"material": "amorphous Al₀.₈Si₀.₂O₁.₆ on InSb", "family": "amorphous insulators on silicon, germanium and other cubic channels", "design": {"channel": "InSb", "host": "Al", "guest": "Si", "share": 0.2, "nitrogen": 0}, "what": "band alignment of amorphous Al₀.₈Si₀.₂O₁.₆ and InSb(001), as the mean of 10 stacks", "method": "A stack is periodic, with two abrupt interfaces on InSb(001), and has no native oxide, interlayer or hydrogen. No fixed charge is added. Both of the channel's faces end in In. The insulator has just enough extra anions to take the electrons of the faces' cut bonds. The insulator was melted and quenched between the faces by the learned potential PET-MAD, with every mass set to 25 u, under restraints that keep the channel whole, its back bonds free of anions, the anions apart and the film unpolarised. Then r²SCAN relaxed it for up to about eight steps at one k-point, with the channel's inner planes held, and lined up the two sides by the potentials at their atoms. The insulator's edges are medians over 6 cells of the glass alone, which PET-MAD quenched and r²SCAN relaxed. They are from PBE0 with 1/ε∞ of exact exchange, in one snapshot of PET-MAD's zero-point and 300 K vibrations. The channel's edges are HSE06's at r²SCAN's lattice, with the valence edge raised as spin–orbit coupling raises r²SCAN's. The code is our DFT code, but for the channel's lattice and spin–orbit shift and the glass's ε∞, which are VASP's. VASP is version 6.6.1, in our patched build r9 for the channel, and our patched build r10 for the permittivity. Stacks and cells of the glass are tested by their structures, with limits of our own, and those that fail are left out of the means. A stack fails if no chain of bonds leads through its insulator, if it holds a molecule of N₂, or if it partly crystallised. A cell of the glass fails for either of the last two reasons, and also counts as partly crystallised if neighbouring cations' bond-order vectors q₆ overlap by over 0.5 on average. One with a bond between two anions is also run in r²SCAN on 2×2×2 k-points, and fails unless it has a gap of at least 0.5 eV there. Any that fail several tests are counted under only one. The method's own check against measurements was made without these tests. PET-MAD gives forces in two ways, as the gradient of its energy and by a quicker direct prediction, which needn't agree with it. The glass alone was quenched with the gradient. The stacks, and the glasses in the method's own check against measurements, were quenched with the direct forces. On average, the middles of the stacks' films are 94% as dense as the glass. The optical permittivity is from r²SCAN in VASP.", "check_against_measurements": {"summary": "This method failed its check, against internal photoemission from one group on 12 channels and photoemission from seven groups on silicon. Between channels, a change in the insulator's conduction edge over the channel's valence edge was 0.68 eV off (root mean square), where 0.5 was allowed and predicting no change gives 0.70. A change of insulator was 0.69 eV off for electrons, against 0.64, and 0.87 for holes, against 0.92. Without silica, both were about twice as far off as predicting no change. Against internal photoemission, the conduction edges of insulators other than silica lay 0.5 eV too low on silicon, on average, and 0.5 eV too high on germanium. Barriers for holes were 0.7 eV too high on average, and Al₂O₃'s and HfO₂'s on silicon 0.9 to 2.3 eV too high. Nine of the alloy channels weren't compared, SiGe among them. The channel's gap, which the barrier for electrons subtracts, is unchecked, as are the density, the permittivity and the bonds.", "properties": {}}, "caveats": ["The potential feels no long-range field, and it sets where the ions near the interface end up, and so the interface's dipole. Melting eight pairs again in r²SCAN moved their mean barriers by up to 0.7 eV, and the standard errors leave that out.", "A stack has a gap if r²SCAN gives it over 0.3 eV at its one k-point. The others are averaged in, and the mean is unsound if they are the majority.", "By our own rule, a cell is partly crystallised if its cations' strongest Bragg peak is over half a perfect crystal's. Glassy ones have 0.15 to 0.4 of it, and some lie between.", "The hybrid's gaps of these glasses can miss those of real films by about 2 eV either way. Silica's is 9.9 eV against a measured 8.9 (Afanas'ev and Stesmans, 2000)."], "caution": "Some of these results are doubtful; see the notes after them.", "against_photoemission": "This very pair wasn't compared. In the check's Al₂O₃ on InSb, the insulator's conduction edge over the channel's valence edge is 0.12 eV above one group's measured value, and the barrier for holes is 0.94 eV above what follows from that group's gap of the insulator. This design may miss by another amount.", "percent_of_stacks_with_a_gap": 100.0, "channel_gap_ev": 0.017, "values": {"electron_barrier_ev": 3.467, "hole_barrier_ev": 4.143, "insulator_gap_ev": 7.627, "density_g_cm3": 2.727, "optical_permittivity": 2.516}, "standard_errors_of_sampling": {"electron_barrier_ev": 0.115, "hole_barrier_ev": 0.167, "insulator_gap_ev": 0.131, "density_g_cm3": 0.064, "optical_permittivity": 0.04}, "standard_deviation_between_stacks_ev": 0.351, "with_the_glass_edges_from": {"r2scan": {"electron_barrier_ev": 2.531, "hole_barrier_ev": 2.051}, "hse06": {"electron_barrier_ev": 2.768, "hole_barrier_ev": 2.923}, "dielectric_dependent_pbe0_at_rest": {"electron_barrier_ev": 3.621, "hole_barrier_ev": 4.286}}, "tests_of_the_structures": {"stacks": {"calculated": 10, "passed": 10}, "cells_of_the_glass": {"calculated": 6, "passed": 6}}, "definitions": "The barrier for holes is the channel's valence edge less the insulator's, and that for electrons is the insulator's conduction edge less the channel's. By our own rule, the glass's valence edge passes over one filled level for every 20 anions, which in oxides usually puts it 0.2 to 0.7 eV under the highest, and with nitrogen can put it further. Its conduction edge passes over up to as many empty levels that are spread over fewer than ten atoms.", "notes_on_the_results": {"caveats": ["The channel has next to no gap in this calculation, and any that the real one has would lower the barrier for electrons."]}, "run_times": ["r²SCAN and HSE06 on the channel's crystal in our DFT code (8 atoms): 59 s on 16 vCPUs (AMD EPYC).", "melt and quench of the insulator on the channel with PET-MAD, 10 runs (308 atoms): 777 to 3,212 s each on 16 vCPUs (AMD EPYC, Intel Xeon).", "r²SCAN relaxation of the stack in our DFT code, 10 runs (308 atoms): 251 to 1,322 s each on 16 vCPUs (AMD EPYC, Intel Xeon).", "melt, quench and vibrations of the glass with PET-MAD, on its energy's gradient, 6 runs (117 atoms): 5,749 to 5,872 s each on 4 vCPUs (AMD EPYC).", "r²SCAN relaxation of the glass in our DFT code, 6 runs (117 atoms): 71 to 146 s each on 16 vCPUs (AMD EPYC).", "levels of the glass in our DFT code, once with HSE06 and twice with dielectric-dependent PBE0, 6 runs (117 atoms): 137 to 496 s each on 16 vCPUs (AMD EPYC, Intel Xeon)."]}